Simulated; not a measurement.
{"formula": "BaSr2ZrO5", "space_group": "Immm", "property": "spin–orbit splittings at the band edges", "method": {"name": "r²SCAN with spin–orbit coupling", "program": "dft", "known_error": "In our tests on 11 semiconductors with no atom heavier than tellurium, r²SCAN's split-off energies were typically 5% under the measured ones (in Carrier and Wei, arXiv:cond-mat/0403409), while its gaps are usually too narrow, and its spin splittings have had only one test against measurement (Sakano et al., arXiv:1205.3005)."}, "notes": ["The bands, and so the gap, were made self-consistent with spin–orbit coupling, with no atom moved.", "The crystal has an inversion, which with time reversal keeps every level twofold, so no band's spins are split.", "Coordinates of k are in the reciprocal axes of the conventional cell.", "The remaining notes are on the crystal's structure and ground state.", "The gap in r²SCAN is typically 20 to 30% too narrow, by our tests."], "values": {"r²SCAN_gap_without_the_coupling_eV": 3.54, "r²SCAN_gap_with_the_coupling_eV": 3.55, "valence_top_at": "near k = (0.2, 0, 1)", "conduction_bottom_at": "zone-boundary point k = (0, 0, 1)", "valence_spin_splitting_meV": 0, "valence_spin_splitting_coefficient_α_eV_Å": 0, "conduction_spin_splitting_meV": 0, "conduction_spin_splitting_coefficient_α_eV_Å": 0}, "structure": {"cell": {"a": 4.08, "b": 6.102, "c": 11.984}, "sites": [["Ba", "2a", 0, 0, 0], ["Sr", "4j", 0.5, 0, 0.2838], ["Zr", "2c", 0.5, 0.5, 0], ["O", "2d", 0.5, 0, 0.5], ["O", "8l", 0, 0.2381, 0.3708]], "relaxed_in": "r²SCAN", "starting_structure": "a calculated one from the Alexandria database"}, "ground_state": {"method": "r²SCAN", "program": "dft", "energy_above_hull_meV_per_atom": 58, "magnetic_order": "none"}, "notes_on_the_results": {"notes": ["Without the coupling, neither edge is a threefold level that lies clear of the other bands, so no split-off energy is given."]}, "run_times": {"this_property": ["r²SCAN+SOC single point with band energies (9 atoms, 72 k-points, with a search for the band edges over many further k-points): 9 s on 16 vCPUs (AMD EPYC)."]}}